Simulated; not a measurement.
{"formula": "SrCrIrP2", "space_group": "I-4m2", "property": "relaxed structure and formation energy", "method": {"name": "r²SCAN", "program": "dft", "known_error": "On magnetic metals in our tests, it missed measured formation enthalpies by 0.08 eV per atom and volumes by 2% on average. Its competing phases and elements may have used any of our builds. Put on one zero, their energies agreed within 0.13 meV per atom in nine of ten, but about one magnetic run in fifty ended in another state."}, "notes": ["A learned potential took the relaxation's first steps, and DFT finished it. No distortion of lower symmetry was looked for, except any that an order of spins or orbitals brings, so the crystal may be unstable against one.", "The values with spin–orbit coupling rest on a further run, with no atom moved and the spins started along c. All the others leave it out.", "The hull is built from a list of measured and predicted phases of these elements, in the same method. Most of those were relaxed by a learned potential and then loosely by DFT, which in a few left the potential's cell as it was.", "In our tests the cohesive energies of 22 transition metals missed by 0.4 eV per atom on average, and a compound carries its elements' errors in proportion.", "The states at the Fermi level are averaged over about 0.1 eV.", "Our list of phases has no other structure of this formula, so none was compared.", "r²SCAN puts the magnetic metals Cr, Fe and Co too low in energy beside many of their compounds, so one that has been made can seem unstable, most of all where that element is among its competing phases. In our tests, the formation energies of CoSb, Co₂P, Zr₂Co, HfCo₂, FeGe, FeSi and Cr₃Si lay about 0.1 to 0.2 eV per atom above measured ones, but those of Pt's alloys with Cr or Fe (CrPt₃, FePt, FePt₃ and Fe₃Pt) lay about as far below.", "r²SCAN can give a metal moments that are too large, or that the real one lacks, and can choose the wrong order."], "values": {"formation_energy_eV_per_atom": -0.924, "energy_above_hull_meV_per_atom": 0, "cohesive_energy_eV_per_atom": 4.76, "band_gap_eV": 0.0, "states_at_fermi_level_per_eV_per_atom": 0.34, "unenhanced_sommerfeld_coefficient_mJ_per_K2_per_mol_of_atoms": 0.81, "density_g_per_cm3": 7.04, "volume_Å3_per_atom": 18.58, "magnetic_order": "antiferromagnetic", "kind_of_order_is_decided_in_this_method": true, "net_moment_μB_per_formula_unit": 0.0, "formation_energy_with_spin_orbit_eV_per_atom": -0.918, "band_gap_with_spin_orbit_eV": 0.0, "states_at_fermi_level_with_spin_orbit_per_eV_per_atom": 0.35, "dimensions_of_bonding": 3, "is_polar": false, "nearest_neighbours_Å": {"Cr–P": 2.35, "Ir–P": 2.35, "Sr–P": 3.27}, "neighbours": {"Sr": "8 P at 3.27 Å [SrP₈ cube]", "Cr": "4 P at 2.35 Å and 4 Ir at 2.79 Å [CrP₄ tetrahedron, angles 107 to 114°]", "Ir": "4 P at 2.35 Å and 4 Cr at 2.79 Å [IrP₄ tetrahedron, angles 107 to 114°]", "P": "2 Cr at 2.35 Å, 2 Ir at 2.35 Å and 4 Sr at 3.27 Å"}, "shortest_distances_of_other_pairs_Å": {"Sr–Cr": 3.58, "Sr–Ir": 3.58, "Sr–Sr": 3.95, "Cr–Cr": 3.95, "Ir–Ir": 3.95}, "lowest_mixture_of_other_formulas": [{"formula": "SrIrP", "space_group": "P2_13", "share_of_atoms": 0.6, "formation_energy_eV_per_atom": -1.127, "structure_is_from": "the Materials Project"}, {"formula": "CrP", "space_group": "Pnma", "share_of_atoms": 0.4, "formation_energy_eV_per_atom": -0.571, "structure_is_from": "the Materials Project"}], "energy_above_that_mixture_meV_per_atom": -20}, "structure": {"cell": {"a": 3.945, "c": 11.939}, "sites": [["Sr", "2a", 0, 0, 0], ["Cr", "2c", 0, 0.5, 0.25], ["Ir", "2d", 0, 0.5, 0.75], ["P", "4e", 0, 0, 0.3575]], "relaxed_in": "r²SCAN", "before_relaxation": {"source": "a calculated one from the Alexandria database", "space_group": "I-4m2", "cell": {"a": 3.966, "c": 11.883}, "sites": [["Sr", "2a", 0, 0, 0], ["Cr", "2c", 0, 0.5, 0.25], ["Ir", "2d", 0, 0.5, 0.75], ["P", "4e", 0, 0, 0.3568]]}}, "notes_on_the_results": {"notes": ["Through its 8 P, Sr shares faces with 4 Sr, edges with 4 Sr, 4 Cr and 4 Ir, and corners with 8 Cr and 8 Ir. Through its 4 P, Cr shares edges with 4 Sr and 4 Ir, and corners with 8 Sr and 4 Cr (Cr–P–Cr 114°). Through its 4 P, Ir shares edges with 4 Sr and 4 Cr, and corners with 8 Sr and 4 Ir (Ir–P–Ir 114°).", "The formation energy is relative to fcc Sr (ferromagnetic in r²SCAN, unlike the real metal; the moments lower that metal by about 8 meV per Sr atom), antiferromagnetic bcc Cr, fcc Ir and black P (measured enthalpies usually start from red P or else from white P, which lies higher)."]}, "run_times": {"relaxation_and_ground_state": ["The learned potential PET-OMat, first guess at the structure, which DFT may not use (5 atoms): 9 s on 4 vCPUs (Intel Xeon).", "r²SCAN single point, 7 runs: from 8 s (5 atoms, 100 k-points, spin-polarised) to 27 s (10 atoms, 256 k-points, spin-polarised, light settings) on 4 vCPUs (AMD EPYC), summing to 1.8 min.", "r²SCAN single point, 3 runs (spin-polarised): from 10 s (10 atoms, 486 k-points) to 18 s (20 atoms, 128 k-points, light settings) on 16 vCPUs (AMD EPYC), summing to 42 s.", "r²SCAN relaxation (5 atoms, 400 k-points, spin-polarised, 5 steps): 20 s on 4 vCPUs (AMD EPYC).", "r²SCAN relaxation (10 atoms, 196 k-points, spin-polarised, 5 steps): 13 s on 16 vCPUs (AMD EPYC).", "r²SCAN single point with band energies (10 atoms, 486 k-points, bands at 126 k-points, spin-polarised): 31 s on 16 vCPUs (Intel Xeon).", "r²SCAN single point with density of states (10 atoms, 128 k-points, 1,024-point k-mesh for the density of states, spin-polarised): 17 s on 16 vCPUs (AMD EPYC).", "r²SCAN+SOC single point with density of states (10 atoms, 128 k-points, 1,024-point k-mesh for the density of states): 31 s on 16 vCPUs (AMD EPYC).", "Together these used 45 vCPU-minutes."]}}